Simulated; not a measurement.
{"formula": "Pr2O2(CN2)", "space_group": "P-3m1", "property": "dielectric response", "method": {"name": "r²SCAN perturbation theory, at 0 K", "program": "our DFT code", "known_error": "In our tests against measurements, in r²SCAN, electronic permittivities of main-group and closed-shell compounds were typically 4% too high (65 crystals), and static ones under 20 were 4% off (85, mostly measured at room temperature); in oxides with 4f in the core, three electronic ones were within 7% and four static ones under 30 were 1 to 22% off."}, "notes": ["The indices and the reflectance, at normal incidence, hold well below the gap and above the vibrations, and the polarisability is by Clausius and Mossotti's relation. A single permittivity is a mean over directions, and the single index and the reflectance follow from the mean electronic permittivity. The principal indices are listed lowest first, and the birefringence is their spread.", "Tensors have x along a and y in the plane of a and b, and a Born tensor is that of the atom at its site's listed position, with a row for each direction of the field.", "The listed frequencies are harmonic, at Γ and transverse, with each degenerate set given once. Stability away from Γ wasn't calculated.", "The remaining notes are on the crystal's structure and ground state.", "Pr is calculated as trivalent, with its 4f electrons held in the core, so their moment and levels are left out. Its PAW file is pslibrary's, regenerated with an added f projector that was set by agreement with VASP.", "Pr's filled 4f level can really lie above the anions' bands, and narrow the gap greatly.", "The gap in r²SCAN is usually too narrow, unless a real 4f level lies inside it."], "structure": {"cell": {"a": 3.949, "c": 8.386}, "sites": [["Pr", "2d", "1/3", "2/3", 0.3184], ["C", "1a", 0, 0, 0], ["O", "2d", "1/3", "2/3", 0.6037], ["N", "2c", 0, 0, 0.1465]], "relaxed_in": "r²SCAN", "starting_structure": "a calculated one from the Materials Project"}, "values": {"static_permittivity": 11.2, "electronic_permittivity": 3.93, "ionic_permittivity": 7.29, "refractive_index": 1.98, "principal_refractive_indices": [1.886, 1.886, 2.161], "birefringence": 0.275, "reflectance_below_the_gap": 0.108, "electronic_polarisability_Å3_per_formula_unit": 13.4, "static_permittivity_tensor": [[10.9, 0, 0], [0, 10.9, 0], [0, 0, 12.0]], "electronic_permittivity_tensor": [[3.56, 0, 0], [0, 3.56, 0], [0, 0, 4.67]], "born_charges_e": [{"site": "Pr", "mean": 3.98, "tensor": [[3.96, 0, 0], [0, 3.96, 0], [0, 0, 4.01]]}, {"site": "C", "mean": 1.64, "tensor": [[-0.26, 0, 0], [0, -0.26, 0], [0, 0, 5.43]]}, {"site": "O", "mean": -2.64, "tensor": [[-2.62, 0, 0], [0, -2.62, 0], [0, 0, -2.68]]}, {"site": "N", "mean": -2.15, "tensor": [[-1.21, 0, 0], [0, -1.21, 0], [0, 0, -4.04]]}], "infrared_active_frequencies_cm-1": [190, 237, 380, 433, 652, 2101], "permittivity_that_each_adds": [3.1, 1.55, 1.74, 0.73, 0.03, 0.14], "other_optical_frequencies_cm-1": [93, 203, 208, 429, 433, 1314], "highest_polar_longitudinal_frequency_cm-1": 2199}, "ground_state": {"method": "r²SCAN", "program": "our DFT code", "energy_above_hull_meV_per_atom": 0, "magnetic_order_without_4f_moments": "none"}, "notes_on_the_results": {"notes": ["Of the 7.29 that the ions add to the mean permittivity, 3.10 comes from the vibration at 190 cm⁻¹ (kinetic energy 58% N, 28% C and 14% Pr), 1.74 from that at 380 cm⁻¹ (91% O) and 1.55 from that at 237 cm⁻¹ (59% N, 23% C and 16% Pr). The polar vibrations' mean frequency, weighted by what each adds and taken over inverse squares, is 238 cm⁻¹.", "The lowest optical vibration's kinetic energy is 88% Pr, and the highest one's 70% C and 29% N.", "The structure's symmetry forbids piezoelectricity."]}, "run_times": {"this_property": ["Our DFT code, r²SCAN DFPT Γ-point phonons, permittivity and Born charges with their ground state (7 atoms, 108 k-points, 144-point k-mesh for the field's response in a reduced basis, 400-point k-mesh for the sum of the electric susceptibility): 45 s on 16 vCPUs (Intel Xeon)."]}}